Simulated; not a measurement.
{"formula": "GdNi", "space_group": "Cmcm", "property": "relaxed structure and ground state", "method": {"name": "r²SCAN", "program": "ABINIT 10.8.3", "in_general": "The crystal is relaxed with density functional theory in ABINIT, a plane-wave PAW code, using r²SCAN, a meta-GGA functional, with spin. DFT starts from a learned potential's guess (PET-MAD or PET-OMat) where that lies near the starting structure, and from the starting structure too where the guess goes far. A few collinear magnetic orders are tried wherever a moment survives, and the relaxation keeps the starting symmetry unless such an order lowers it. All this is at 0 K, for perfectly ordered crystals, without zero-point energy, spin–orbit coupling, a Hubbard U or long-range dispersion forces. ABINIT's PAW files are the JTH set, which was made with PBE.", "caveats": ["In our tests r²SCAN made most magnetic metals' net moments too large, a few by over half. A weak moment can be several times too large, and even a large one may not be real."]}, "notes": ["In our tests r²SCAN made most magnetic metals' net moments too large, a few by over half. A weak moment can be several times too large, and even a large one may not be real."], "structure": {"cell": {"a": 3.793, "b": 10.389, "c": 4.161}, "sites": [["Gd", "4c", 0, 0.1396, 0.25], ["Ni", "4c", 0, 0.4311, 0.25]], "relaxed_in": "r²SCAN", "starting_structure": "a measured one from the Crystallography Open Database", "before_relaxation": {"space_group": "Cmcm", "cell": {"a": 3.778, "b": 10.365, "c": 4.221}, "sites": [["Gd", "4c", 0, 0.14, 0.25], ["Ni", "4c", 0, 0.428, 0.25]]}}, "values": {"volume_Å3_per_atom": 20.49, "density_g_per_cm3": 8.75, "formation_energy_eV_per_atom": -0.312, "band_gap_eV": 0.0, "magnetic_order": "ferromagnetic", "net_spin_moment_μB_per_formula_unit": 7.45, "largest_atomic_spin_moment_μB": 7.17}, "measured": ["Measured at an unlisted temperature: a = 3.778 Å, b = 10.365 Å and c = 4.221 Å (Blanco et al., Journal of Physics: Condensed Matter 4, 8233, 1992; COD 1539780). The relaxed volume is 0.8% smaller. In the measured cell, the relaxed fractional coordinates put every atom within 0.04 Å of its measured place."], "notes_on_the_results": {"notes": ["Relaxed GdNi: space group Cmcm, 4 atoms in the primitive cell, 20.49 Å³ per atom, 8.75 g/cm³", "Neighbours: Gd has 7 Ni (2 at 2.88, 4 at 2.91 and 1 at 3.03 Å) and 8 Gd (2 at 3.57, 4 at 3.63 and 2 at 3.79 Å). Ni has 2 Ni at 2.53 Å (111° apart) and 7 Gd (2 at 2.88, 4 at 2.91 and 1 at 3.03 Å).", "Formation energy: −0.312 eV per atom, from ferromagnetic hcp Gd (space group P6_3/mmc) and ferromagnetic fcc Ni (space group Fm-3m).", "Magnetism: ferromagnetic, with a net moment of 7.45 μB per formula unit (μ₀M = 2.119 T). The moments within atomic spheres, whose radii are about 0.4 of each atom's shortest bond and so grow with it, are Gd 7.17, Ni −0.17 μB.", "This is the lowest state found from ten collinear starts. On the structure relaxed from parallel spins, rougher runs with fewer k-points give the states these energies in meV per Gd, by the share of Gd–Gd pairs that are opposed: parallel, 0; all at 3.57 Å, half at 3.63 Å and all at 3.79 Å, +10.7; half at 3.57 Å, half at 3.63 Å and all at 3.79 Å, +22; 1/4 at 3.57 Å, 1/4 at 3.63 Å and none at 3.79 Å, +23. With each relaxed and with the full k-points, the best other state lies 10.3 meV per Gd higher. The list leaves out further states, from +25 up.", "Band gap (r²SCAN): none, so it is a metal. The density of states at the Fermi level, averaged over about 0.1 eV, is 0.69 per eV per atom. Its spin polarisation is 13%, in favour of the majority spin."]}, "run_times": {"this_calculation": ["ABINIT, r²SCAN single point, 14 runs (spin-polarised): from 5.5 min (4 atoms, 75 k-points, light settings) to 1.7 h (8 atoms, 144 k-points, light settings) on 16 vCPUs, summing to 11 h.", "The learned potential PET-OMat, finite-difference Hessian to precondition DFT's relaxation, 4 runs: from 6 s (8 atoms) to 9 s (4 atoms) on 4 vCPUs, summing to 31 s.", "ABINIT, r²SCAN relaxation, 4 runs (spin-polarised): from 44 min (4 atoms, 240 k-points, 5 steps) to 2.5 h (4 atoms, 1,440 k-points, 4 steps) on 16 vCPUs, summing to 5.5 h.", "ABINIT, r²SCAN single point with band energies (4 atoms, 1,440 k-points, bands at 262 k-points, spin-polarised): 30 min on 16 vCPUs (Intel Xeon).", "Together these used 279 vCPU-hours."]}}